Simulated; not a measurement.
{"formula": "Zr4Pt", "space_group": "I4/m", "property": "orbital make-up of the electronic states", "method": {"name": "r²SCAN, with Löwdin's projections of the states", "program": "our DFT code", "known_error": "In our tests on 61 crystals, our DFT code and VASP agreed within 0.05 eV on a centre and 1 point on a share nine times in ten, but another choice of orbitals often changes a share by 10 to 60% of itself, and typically moves a centre by 0.1 eV, or by 0.3 for an early metal's d and 0.7 for a metal's p."}, "notes": ["Our DFT code projects the states on free atoms' orbitals, made orthogonal by Löwdin's method, and our own script averages over energy, so counts and shares are approximate.", "A shell's centre is the mean energy of the middle 80% of its filled states, over all its element's atoms, and its marks are the means around their 10% and 90% points. Its count includes its share of the bonds, so a formally empty shell has one too.", "Energies are from the Fermi level, and states are counted down to −12 eV, or −17 for Zr 4d. A shell may have gaps between its marks, so its centre is a mean and needn't be a level. Weight in a distant band can pull a mark far out, and the centre too.", "Densities of states are of both spins, and are converged to about 5%, except beside narrow peaks and in dips. Those at the Fermi level are averaged over about 0.1 eV, so beside a steep edge they take in its tail.", "The rest of the states lies in shells that aren't named, such as most elements' outer s, or in no orbital, as between the atoms. Most metals' empty p shells aren't projected on, so their neighbours' counts and shares take in part of that weight.", "These states are calculated without spin–orbit coupling, which would split Pt 5d."], "caution": "The crystal's structure or ground state is in some doubt; see the notes after the results.", "values": {"filled_shells": {"Zr 4d": {"electrons_per_atom": 3.1, "centre_eV": -1.61, "lower_mark_eV": -4.2, "upper_mark_eV": -0.3}, "Pt 5d": {"electrons_per_atom": 8.9, "centre_eV": -4.12, "lower_mark_eV": -4.7, "upper_mark_eV": -2.5}}, "states_at_the_fermi_level_per_eV_per_atom": 0.86, "mean_states_per_eV_per_atom_in_ranges_from_the_fermi_level": {"−1.5 to 0 eV": 1.02, "−0.3 to 0 eV": 1.02, "0 to 0.3 eV": 0.84, "0 to 1.5 eV": 1.08}, "shares_at_the_fermi_level_percent": {"Zr 4d": 80, "Pt 5d": 4, "the rest": 17}, "states_at_the_fermi_level_per_eV_per_atom_of_its_element": {"Zr 4d": 0.86, "Pt 5d": 0.16}}, "structure": {"cell": {"a": 7.856, "c": 3.413}, "sites": [["Zr", "8h", 0.2157, 0.4121, 0], ["Pt", "2a", 0, 0, 0]], "relaxed_in": "r²SCAN", "starting_structure": "a calculated one from the Alexandria database"}, "ground_state": {"method": "r²SCAN", "program": "our DFT code", "energy_above_hull_meV_per_atom": 65, "magnetic_order": "none"}, "notes_on_the_results": {"notes": ["Within 1.5 eV of the Fermi level the density of states, per eV and atom and averaged over about 0.1 eV, is highest (1.51) at +0.40 eV. It stays above half of that from −2.08 to +1.38 eV, which reaches beyond those 1.5 eV. Within 1.5 eV of the Fermi level it is lowest (0.72) at +1.40 eV.", "The remaining notes are on the crystal's structure and ground state.", "Learned potentials relaxed some other structures of this formula and put them higher, and DFT didn't calculate them, so one may still be lower."]}, "run_times": {"this_property": ["Our DFT code, r²SCAN single point with density of states (5 atoms, 11×11×11 k-mesh, 21×21×21 k-mesh for the density of states): 26 s on 16 vCPUs (AMD EPYC)."]}}